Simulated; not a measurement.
{"formula": "RbInS2", "space_group": "C2/c", "property": "an insulator's band gap by Slater's half-occupation idea, a semilocal stand-in for GW", "method": {"name": "the DFT-1/2 method, starting from the crystal as relaxed in r²SCAN+rVV10", "program": "VASP 6.6.1; Quantum ESPRESSO 7.5 for the free atoms' tabulated potentials", "run_in": "PBEsol-1/2", "in_general": "Ferreira, Marques and Teles's method (2008) adds to PBEsol the change in an atom's potential on losing half an electron, cut off to give the widest gap. It is self-consistent, without spin–orbit coupling. Against Tran and Blaha's measured gaps (2017), ours average 0.3 eV too wide for 32 semiconductors (at worst 1.0), and too narrow for five wide-gap oxides (0.5), seven wide-gap halides (1.0), and copper(I) oxide and halides (0.9). Quantum ESPRESSO's atomic code gives that change in the potential, and VASP the levels. Our own scripts trim the change, add it to the PAW data, choose the shells and radii, and find the band edges.", "caveats": ["Its base functional and its rule for d shells were kept here partly because the alternatives overshot measured gaps further, and this crystal may have been among those compared."]}, "structure": {"cell": {"a": 11.079, "b": 11.079, "c": 15.595, "beta": 100.26}, "sites": [["Rb", "8f", 0.035, 0.1876, 0.3874], ["Rb", "8f", 0.2156, 0.4384, 0.1133], ["In", "8f", 0.1017, 0.1882, 0.6594], ["In", "8f", 0.1469, 0.4367, 0.8408], ["S", "4e", 0, 0.428, 0.25], ["S", "4e", 0, 0.9471, 0.25], ["S", "8f", 0.0467, 0.3129, 0.9391], ["S", "8f", 0.2031, 0.0627, 0.5623], ["S", "8f", 0.2404, 0.1878, 0.2495]], "relaxed_in": "r²SCAN+rVV10", "starting_structure": "a measured one from the Crystallography Open Database"}, "values": {"band_gap_in_PBEsol-1/2_in_eV": 3.44, "excess_of_the_least_direct_gap_over_the_band_gap_in_PBEsol-1/2_in_eV": 0}, "notes_on_the_results": {"notes": ["Band gap in PBEsol-1/2, by VASP, on the structure that r²SCAN+rVV10 gave: 3.44 eV, direct, at Γ.", "In plain PBEsol, the valence top's projection on the atoms' orbitals is 91% S p. Half an electron was taken from S 3p.", "The radius was scanned on a coarser k-mesh, where plain PBEsol gives a gap of 2.13 eV. With S 3p's potential cut off at 1.57, 1.83 and 2.14 Å, the gap is 3.08, 3.39 and 3.38 eV, so 1.97 Å was taken, at the peak of a curve through those.", "With the correction, the projection is 93% S p at the valence top, and 43% In s, 23% S p and 22% S s at the conduction bottom.", "Band gap in r²SCAN+rVV10 itself, by our DFT code in the ground state: 2.69 eV, direct, at Γ."]}, "run_times": {"this_calculation": ["VASP, PBEsol-1/2 ground state and band-edge search, with the coarser runs that choose the correction (32 atoms, 12 k-points): 74 min on 16 vCPUs (AMD EPYC)."]}}